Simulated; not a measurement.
{"material": "PdSi on AlSb(001)", "family": "semiconductors under one contact", "design": {"semiconductor": "AlSb", "face": "(001)", "contact": "PdSi"}, "name": "PdSi on AlSb(001)", "semiconductor": "AlSb", "semiconductor_face": "(001)", "contact": "PdSi", "contact_structure": "MnP type", "contact_space_group": "Pnma", "spin": "none, so any magnetic order is left out", "terminating_element": null, "segregated_element": null, "method": "Periodic cells of alternating semiconductor and contact, each with two interfaces and its own orientation of the contact, which takes the strain. The learned potential PET-MAD chose each cell's endings and arrangement. Our DFT code then relaxed all but the semiconductor's middle in r²SCAN (PAW, 480 eV). A barrier joins r²SCAN's Fermi level to the bulk's HSE06 band edges through the electrostatic potential in that middle, with spin–orbit coupling in the valence edge. It and the interface energy are means of the cell's two interfaces. The interface energy is against the bulk semiconductor and the strained contact, whose strain energy is the learned potential's, at the chemical potentials given, and against the pure element for any added atoms. A relaxation has settled once its forces are under 0.12 eV/Å and the next step promises under 0.03 eV, or once they are under 0.35 eV/Å and two steps have gained under 0.03 eV.", "check_against_measurements": {"summary": "The calculated electron barriers were compared with 84 published values, for cleanly laid metals and a few silicides on 16 semiconductors, and their difference between two semiconductors under one contact was 0.42 eV off (root mean square), or 0.38 eV without two partly finished cases. Diamond, SiC, GaN and ZnO were then set aside, as their barriers had been 0.6 to 1.2 eV off in separate checks of changing the contact, and on the other eleven it was 0.30 eV off, against 0.58 eV for predicting none, with barriers that were 0.16 eV too low on average, and nearly 0.4 eV on ZnS, ZnTe and CdTe. The difference between two contacts on one III–V crystal was worse than predicting none, and so was that between two nitrides or other such compounds on Si or Ge. On Ge, counting a later comparison, six of the seven contacts that were calculated under 0.35 eV measure 0.49 to 0.60. The ordered alloys, InAs, GaSb, AlSb, AlP, BP, BAs, BeTe, CdSe, the polar faces of CdS, compound contacts on any of these but Si and Ge, hole barriers, interface energies and the effect of changing the face are unchecked.", "properties": {"electron barrier": {"bar": "missed, with an error in a change of 0.42 eV, against a bar of 0.40 and 1.50 for predicting no change, once two partly finished cases are counted", "least_change_taken_as_resolved": "0.45 eV"}}, "failed": {"a barrier's change between two contacts on one III–V crystal": "an error in a change of 0.22 eV, against a bar of 0.40 and 0.17 for predicting no change", "a barrier's change between two nitrides or other such compounds on Si or Ge": "an error in a change of 0.36 eV, against a bar of 0.40 and 0.26 for predicting no change"}}, "notes": ["every interface is clean and at 0 K; the search lets the outer 3 to 4 Å of each crystal mix, which for a reactive metal can take up most or all of the contact, as that may be only 11 Å thick", "the search is short and can miss the lowest arrangement, and the barriers have no image lowering or band bending", "the k-mesh is shifted to leave out the zone's centre, so states at a band's very edge aren't sampled; a negative barrier means that the Fermi level lies in the band, and its size is rough", "VASP supplied the band edges' small steps from the k-mesh to the true extrema, and the spin–orbit shift"], "caution": "Some of these results are doubtful; see the notes after them.", "electron_barrier_eV": 0.95, "hole_barrier_eV": 0.63, "hse06_band_gap_eV": 1.57, "interface_energy_J_per_m2": 0.37, "values_are": "means over the cells", "cells_without_a_result": 0, "barrier_standard_error_eV": 0.08, "barrier_standard_error_is": "from the 0.14 eV by which such a contact's cells usually scatter", "chemical_potentials_against_the_elements_eV": {"Al": -0.27, "Sb": -0.27, "Pd": -0.51, "Si": -0.51}, "cells": [{"contact_face": "(110)", "contact_strains_percent": [0.8, -5.8], "area_angstrom2": 38.2, "formula": "Al17Pd21Sb16Si17", "electron_barrier_eV": 1.04, "hole_barrier_eV": 0.53, "interface_energy_J_per_m2": 0.43, "rough_electron_barriers_at_the_semiconductors_upper_and_lower_faces_from_the_field_in_its_middle_eV": [0.98, 1.09], "k_mesh": [4, 4, 1], "largest_force_eV_per_angstrom": 0.056, "relaxation_settled": true, "thickest_mixed_layer_angstrom": 0.4, "contact_atoms": 38, "contact_atoms_over_3.6_angstrom_from_the_semiconductors": 24, "structure_from_the_learned_potential": {"lattice_angstrom": [[4.37, 4.37, 0.0], [-4.37, 4.37, 0.0], [3.957, -0.182, 39.271]], "species": ["Pd", "Pd", "Si", "Si", "Pd", "Pd", "Si", "Al", "Pd", "Pd", "Al", "Al", "Sb", "Sb", "Al", "Al", "Sb", "Sb", "Al", "Al", "Sb", "Sb", "Al", "Al", "Sb", "Sb", "Al", "Al", "Sb", "Sb", "Al", "Al", "Sb", "Sb", "Al", "Al", "Sb", "Sb", "Al", "Al", "Pd", "Sb", "Sb", "Pd", "Pd", "Si", "Si", "Pd", "Pd", "Si", "Si", "Pd", "Pd", "Si", "Si", "Pd", "Pd", "Si", "Si", "Pd", "Pd", "Si", "Si", "Pd", "Pd", "Si", "Si", "Pd", "Pd", "Si", "Si"], "cartesian_positions_angstrom": [[0.648, 1.242, -15.739], [0.554, 5.596, -15.715], [-1.617, 4.481, -15.07], [0.644, 3.442, -14.518], [-1.485, 2.218, -14.31], [-1.575, 6.7, -14.2], [4.063, 4.527, -13.666], [0.617, 6.498, -13.144], [-2.483, 4.325, -12.762], [1.89, 4.472, -12.684], [1.284, 2.179, -11.698], [-1.338, 2.192, -11.567], [-2.141, 4.419, -10.051], [2.19, 4.31, -10.02], [-4.33, 4.335, -8.536], [0.022, 4.418, -8.494], [-0.003, 2.182, -6.99], [0.002, 6.573, -6.93], [-2.185, 2.185, -5.408], [2.185, 2.185, -5.408], [-2.185, 4.37, -3.863], [2.185, 4.37, -3.863], [0.0, 0.0, -2.318], [0.0, 4.37, -2.318], [0.0, 2.185, -0.772], [0.0, 6.555, -0.772], [2.185, 6.555, 0.772], [2.185, 2.185, 0.772], [-2.185, 4.37, 2.318], [2.185, 4.37, 2.318], [0.0, 0.0, 3.863], [0.0, 4.37, 3.863], [0.0, 2.185, 5.408], [0.0, 6.555, 5.408], [-2.18, 2.184, 6.949], [2.178, 2.174, 6.94], [2.204, 4.357, 8.475], [-2.166, 4.371, 8.512], [-0.025, 8.635, 10.043], [0.085, 4.443, 10.062], [-2.019, 4.512, 11.441], [0.0, 2.14, 11.491], [0.085, 6.581, 11.743], [2.186, 2.312, 13.271], [-2.134, 2.379, 13.351], [-1.188, 4.571, 13.751], [0.024, 2.324, 14.265], [1.061, 4.474, 14.773], [-3.288, 4.576, 14.916], [3.256, 3.445, 15.071], [1.136, 6.706, 15.618], [-1.118, 1.25, 16.202], [-1.026, 5.624, 16.22], [0.04, 3.455, 16.722], [1.116, 1.194, 17.196], [2.254, 3.375, 17.666], [-2.166, 3.401, 17.648], [0.033, 6.64, 18.176], [2.314, 5.57, 18.662], [0.112, 4.421, 19.161], [-4.283, 4.449, 19.173], [1.231, 2.28, 19.667], [-2.075, 4.356, 20.158], [-0.928, 6.546, 20.666], [-0.955, 2.213, 20.672], [1.222, 5.454, 21.15], [3.479, 4.36, 21.632], [1.302, 3.247, 22.16], [-3.088, 3.286, 22.154], [-2.003, 5.46, 22.636], [-0.89, 3.22, 23.181]]}, "structure_relaxed_in_r2scan": {"lattice_angstrom": [[4.37, 4.37, 0.0], [-4.37, 4.37, 0.0], [3.964, -0.146, 39.271]], "species": ["Pd", "Pd", "Si", "Si", "Pd", "Pd", "Si", "Al", "Pd", "Pd", "Al", "Al", "Sb", "Sb", "Al", "Al", "Sb", "Sb", "Al", "Al", "Sb", "Sb", "Al", "Al", "Sb", "Sb", "Al", "Al", "Sb", "Sb", "Al", "Al", "Sb", "Sb", "Al", "Al", "Sb", "Sb", "Al", "Al", "Pd", "Sb", "Sb", "Pd", "Pd", "Si", "Si", "Pd", "Pd", "Si", "Si", "Pd", "Pd", "Si", "Si", "Pd", "Pd", "Si", "Si", "Pd", "Pd", "Si", "Si", "Pd", "Pd", "Si", "Si", "Pd", "Pd", "Si", "Si"], "cartesian_positions_angstrom": [[0.631, 1.232, -15.73], [0.531, 5.555, -15.688], [-1.642, 4.493, -15.03], [0.625, 3.416, -14.499], [-1.518, 2.225, -14.312], [-1.582, 6.714, -14.186], [4.053, 4.553, -13.606], [0.585, 6.505, -13.092], [-2.47, 4.316, -12.721], [1.851, 4.471, -12.682], [1.291, 2.179, -11.641], [-1.299, 2.186, -11.572], [-2.135, 4.419, -10.042], [2.197, 4.32, -10.024], [-4.329, 4.355, -8.536], [0.03, 4.415, -8.493], [0.001, 2.188, -6.976], [0.002, 6.577, -6.935], [-2.185, 2.185, -5.408], [2.185, 2.185, -5.408], [-2.185, 4.37, -3.863], [2.185, 4.37, -3.863], [0.0, 0.0, -2.318], [0.0, 4.37, -2.318], [0.0, 2.185, -0.772], [0.0, 6.555, -0.772], [2.185, 6.555, 0.772], [2.185, 2.185, 0.772], [-2.185, 4.37, 2.318], [2.185, 4.37, 2.318], [0.0, 0.0, 3.863], [0.0, 4.37, 3.863], [0.0, 2.185, 5.408], [0.0, 6.555, 5.408], [-2.176, 2.162, 6.958], [2.179, 2.15, 6.946], [2.215, 4.325, 8.465], [-2.149, 4.343, 8.515], [-0.016, 8.582, 10.049], [0.111, 4.367, 10.077], [-2.003, 4.483, 11.456], [-0.026, 2.07, 11.489], [0.125, 6.496, 11.733], [2.188, 2.339, 13.213], [-2.13, 2.357, 13.348], [-1.19, 4.605, 13.73], [0.05, 2.368, 14.208], [1.062, 4.488, 14.736], [-3.279, 4.615, 14.881], [3.269, 3.502, 15.003], [1.096, 6.739, 15.589], [-1.13, 1.331, 16.126], [-1.043, 5.666, 16.201], [0.023, 3.521, 16.713], [1.085, 1.2, 17.147], [2.233, 3.411, 17.651], [-2.185, 3.438, 17.66], [0.01, 6.664, 18.16], [2.355, 5.595, 18.623], [0.124, 4.456, 19.15], [-4.267, 4.472, 19.197], [1.227, 2.333, 19.673], [-2.057, 4.334, 20.133], [-0.947, 6.548, 20.643], [-0.941, 2.216, 20.696], [1.197, 5.459, 21.184], [3.492, 4.364, 21.628], [1.317, 3.254, 22.198], [-3.088, 3.314, 22.141], [-1.997, 5.487, 22.64], [-0.89, 3.229, 23.182]]}}, {"contact_face": "(001)", "contact_strains_percent": [6.0, -6.5], "area_angstrom2": 76.4, "formula": "Al36Pd44Sb32Si32", "electron_barrier_eV": 0.83, "hole_barrier_eV": 0.74, "interface_energy_J_per_m2": 0.33, "k_mesh": [4, 2, 1], "largest_force_eV_per_angstrom": 0.101, "relaxation_settled": true, "thickest_mixed_layer_angstrom": 1.6, "contact_atoms": 76, "contact_atoms_over_3.6_angstrom_from_the_semiconductors": 44, "structure_from_the_learned_potential": {"lattice_angstrom": [[4.37, 4.37, 0.0], [-8.74, 8.74, 0.0], [2.142, 0.638, 39.991]], "species": ["Pd", "Pd", "Pd", "Pd", "Si", "Si", "Si", "Si", "Si", "Si", "Si", "Si", "Pd", "Pd", "Pd", "Pd", "Pd", "Pd", "Pd", "Pd", "Al", "Al", "Al", "Al", "Pd", "Pd", "Sb", "Sb", "Sb", "Sb", "Al", "Al", "Al", "Al", "Sb", "Sb", "Sb", "Sb", "Al", "Al", "Al", "Al", "Sb", "Sb", "Sb", "Sb", "Al", "Al", "Al", "Al", "Sb", "Sb", "Sb", "Sb", "Al", "Al", "Al", "Al", "Sb", "Sb", "Sb", "Sb", "Al", "Al", "Al", "Al", "Sb", "Sb", "Sb", "Sb", "Al", "Al", "Al", "Al", "Sb", "Sb", "Sb", "Sb", "Al", "Al", "Al", "Al", "Sb", "Sb", "Sb", "Sb", "Pd", "Al", "Pd", "Al", "Al", "Al", "Pd", "Pd", "Pd", "Pd", "Pd", "Pd", "Pd", "Pd", "Si", "Si", "Si", "Si", "Si", "Si", "Si", "Si", "Pd", "Pd", "Pd", "Pd", "Pd", "Pd", "Pd", "Pd", "Si", "Si", "Si", "Si", "Si", "Si", "Si", "Si", "Pd", "Pd", "Pd", "Pd", "Pd", "Pd", "Pd", "Pd", "Si", "Si", "Si", "Si", "Si", "Si", "Si", "Si", "Pd", "Pd", "Pd", "Pd"], "cartesian_positions_angstrom": [[-3.566, 10.026, -15.818], [-1.242, 3.28, -15.814], [-0.237, 8.983, -15.615], [1.905, 2.316, -15.7], [0.649, 4.538, -15.021], [-5.988, 6.989, -14.967], [-4.835, 12.284, -14.884], [-2.602, 5.974, -14.679], [2.621, 5.894, -14.172], [-3.922, 8.222, -14.078], [-0.64, 7.385, -13.872], [-7.273, 9.397, -13.959], [-2.741, 3.849, -13.555], [-5.065, 10.427, -13.415], [-2.141, 9.635, -13.444], [0.172, 2.74, -13.381], [0.64, 5.608, -12.88], [-5.794, 7.864, -12.653], [3.838, 4.414, -12.607], [-2.479, 7.071, -12.319], [-4.349, 5.569, -12.454], [2.036, 2.426, -11.648], [-3.357, 11.011, -11.629], [-1.791, 2.472, -11.556], [0.096, 7.828, -11.166], [0.033, 3.904, -10.79], [-2.447, 8.857, -10.199], [-2.271, 5.102, -10.293], [-6.546, 8.854, -10.134], [2.483, 4.65, -10.012], [-0.112, 8.739, -8.702], [-4.461, 8.638, -8.474], [0.072, 4.4, -8.436], [-8.566, 8.708, -8.386], [0.017, 2.197, -6.926], [0.002, 6.621, -7.003], [-4.392, 6.458, -6.983], [-4.369, 10.854, -6.951], [-2.185, 10.925, -5.408], [2.185, 2.185, -5.408], [-2.185, 2.185, -5.408], [-2.185, 6.555, -5.408], [-6.555, 8.74, -3.863], [2.185, 4.37, -3.863], [-2.185, 4.37, -3.863], [-2.185, 8.74, -3.863], [0.0, 8.74, -2.318], [-4.37, 8.74, -2.318], [0.0, 0.0, -2.318], [0.0, 4.37, -2.318], [-4.37, 6.555, -0.772], [-4.37, 10.925, -0.772], [0.0, 2.185, -0.772], [0.0, 6.555, -0.772], [-2.185, 2.185, 0.772], [-2.185, 6.555, 0.772], [-2.185, 10.925, 0.772], [2.185, 2.185, 0.772], [-2.185, 4.37, 2.318], [-2.185, 8.74, 2.318], [-6.555, 8.74, 2.318], [2.185, 4.37, 2.318], [0.0, 0.0, 3.863], [0.0, 4.37, 3.863], [-4.37, 4.37, 3.863], [-4.37, 8.74, 3.863], [0.0, 2.185, 5.408], [0.0, 6.555, 5.408], [-4.37, 6.555, 5.408], [-4.37, 10.925, 5.408], [-2.209, 10.975, 6.964], [2.194, 2.19, 6.981], [-2.18, 2.106, 6.937], [-2.182, 6.564, 6.901], [-2.112, 4.342, 8.366], [-2.231, 8.74, 8.443], [2.275, 4.35, 8.598], [-6.595, 8.777, 8.597], [-4.314, 4.518, 9.787], [-0.001, 4.404, 9.985], [-4.364, 8.668, 10.072], [-8.712, 8.748, 10.29], [-0.173, 6.727, 11.239], [-4.542, 6.427, 11.579], [-4.248, 10.773, 11.744], [-0.186, 2.952, 12.264], [-0.033, 0.331, 12.711], [-6.599, 10.146, 12.843], [1.381, 5.323, 12.885], [-2.173, 6.883, 12.999], [-1.92, 9.539, 13.379], [-2.937, 3.31, 13.416], [-3.98, 5.606, 14.202], [-1.125, 4.799, 14.246], [-3.461, 11.226, 14.309], [2.32, 3.406, 14.462], [-1.203, 1.854, 15.022], [-3.426, 8.254, 15.017], [-0.455, 7.435, 15.075], [-6.87, 9.415, 15.164], [0.955, 5.274, 15.446], [-5.643, 7.238, 15.441], [-4.592, 12.792, 15.773], [-2.32, 6.148, 15.845], [-3.206, 10.185, 16.47], [-0.973, 3.728, 16.499], [-4.346, 4.826, 16.583], [2.24, 2.506, 16.673], [1.399, 6.801, 17.298], [-5.09, 8.876, 17.298], [0.218, 1.369, 17.445], [-1.923, 7.905, 17.471], [-2.4, 5.132, 18.093], [0.772, 4.112, 18.09], [-5.779, 6.255, 18.025], [-4.581, 11.646, 18.07], [-3.805, 7.522, 18.882], [-0.458, 6.45, 18.844], [-7.02, 8.611, 18.774], [2.693, 5.432, 18.894], [-1.721, 8.873, 19.724], [-2.822, 3.386, 19.69], [-4.962, 9.849, 19.634], [0.409, 2.323, 19.73], [-3.029, 11.166, 20.408], [-4.122, 5.746, 20.448], [2.347, 3.632, 20.442], [-0.876, 4.696, 20.484], [-3.58, 8.456, 21.233], [-0.304, 7.416, 21.219], [-6.865, 9.545, 21.106], [-1.479, 2.005, 21.258], [-2.257, 6.128, 21.997], [0.979, 5.058, 21.999], [-5.563, 7.209, 21.918], [-4.451, 12.598, 21.874], [-3.306, 10.299, 22.757], [-4.3, 4.843, 22.832], [2.252, 2.569, 22.705], [-1.115, 3.786, 22.856], [-1.847, 7.892, 23.615], [1.322, 6.841, 23.66], [-5.281, 9.033, 23.539], [0.351, 1.203, 23.494]]}, "structure_relaxed_in_r2scan": {"lattice_angstrom": [[4.37, 4.37, 0.0], [-8.74, 8.74, 0.0], [2.176, 0.666, 39.984]], "species": ["Pd", "Pd", "Pd", "Pd", "Si", "Si", "Si", "Si", "Si", "Si", "Si", "Si", "Pd", "Pd", "Pd", "Pd", "Pd", "Pd", "Pd", "Pd", "Al", "Al", "Al", "Al", "Pd", "Pd", "Sb", "Sb", "Sb", "Sb", "Al", "Al", "Al", "Al", "Sb", "Sb", "Sb", "Sb", "Al", "Al", "Al", "Al", "Sb", "Sb", "Sb", "Sb", "Al", "Al", "Al", "Al", "Sb", "Sb", "Sb", "Sb", "Al", "Al", "Al", "Al", "Sb", "Sb", "Sb", "Sb", "Al", "Al", "Al", "Al", "Sb", "Sb", "Sb", "Sb", "Al", "Al", "Al", "Al", "Sb", "Sb", "Sb", "Sb", "Al", "Al", "Al", "Al", "Sb", "Sb", "Sb", "Sb", "Pd", "Al", "Pd", "Al", "Al", "Al", "Pd", "Pd", "Pd", "Pd", "Pd", "Pd", "Pd", "Pd", "Si", "Si", "Si", "Si", "Si", "Si", "Si", "Si", "Pd", "Pd", "Pd", "Pd", "Pd", "Pd", "Pd", "Pd", "Si", "Si", "Si", "Si", "Si", "Si", "Si", "Si", "Pd", "Pd", "Pd", "Pd", "Pd", "Pd", "Pd", "Pd", "Si", "Si", "Si", "Si", "Si", "Si", "Si", "Si", "Pd", "Pd", "Pd", "Pd"], "cartesian_positions_angstrom": [[-3.537, 9.953, -15.84], [-1.315, 3.301, -15.776], [-0.236, 8.915, -15.692], [1.839, 2.305, -15.715], [0.579, 4.535, -14.945], [-6.057, 6.984, -14.954], [-4.937, 12.3, -14.896], [-2.642, 5.947, -14.701], [2.562, 5.914, -14.13], [-3.918, 8.196, -14.016], [-0.664, 7.345, -13.937], [-7.289, 9.412, -13.952], [-2.849, 3.894, -13.508], [-5.052, 10.389, -13.475], [-2.08, 9.578, -13.47], [0.165, 2.718, -13.35], [0.597, 5.647, -12.803], [-5.865, 7.859, -12.656], [3.858, 4.375, -12.604], [-2.371, 7.029, -12.263], [-4.384, 5.716, -12.324], [2.105, 2.445, -11.666], [-3.397, 10.987, -11.674], [-1.802, 2.534, -11.579], [0.094, 7.957, -11.075], [0.092, 3.826, -10.757], [-2.463, 8.879, -10.208], [-2.193, 5.097, -10.195], [-6.506, 8.9, -10.139], [2.5, 4.718, -10.05], [-0.12, 8.772, -8.684], [-4.451, 8.647, -8.462], [0.123, 4.392, -8.437], [-8.549, 8.719, -8.427], [0.022, 2.189, -6.921], [-0.004, 6.624, -7.007], [-4.391, 6.472, -6.958], [-4.361, 10.875, -6.952], [-2.185, 10.925, -5.408], [2.185, 2.185, -5.408], [-2.185, 2.185, -5.408], [-2.185, 6.555, -5.408], [-6.555, 8.74, -3.863], [2.185, 4.37, -3.863], [-2.185, 4.37, -3.863], [-2.185, 8.74, -3.863], [0.0, 8.74, -2.318], [-4.37, 8.74, -2.318], [0.0, 0.0, -2.318], [0.0, 4.37, -2.318], [-4.37, 6.555, -0.772], [-4.37, 10.925, -0.772], [0.0, 2.185, -0.772], [0.0, 6.555, -0.772], [-2.185, 2.185, 0.772], [-2.185, 6.555, 0.772], [-2.185, 10.925, 0.772], [2.185, 2.185, 0.772], [-2.185, 4.37, 2.318], [-2.185, 8.74, 2.318], [-6.555, 8.74, 2.318], [2.185, 4.37, 2.318], [0.0, 0.0, 3.863], [0.0, 4.37, 3.863], [-4.37, 4.37, 3.863], [-4.37, 8.74, 3.863], [0.0, 2.185, 5.408], [0.0, 6.555, 5.408], [-4.37, 6.555, 5.408], [-4.37, 10.925, 5.408], [-2.203, 10.964, 6.966], [2.201, 2.192, 6.99], [-2.183, 2.114, 6.943], [-2.175, 6.542, 6.914], [-2.101, 4.328, 8.395], [-2.215, 8.727, 8.43], [2.279, 4.36, 8.6], [-6.562, 8.765, 8.584], [-4.316, 4.466, 9.815], [0.018, 4.381, 10.033], [-4.329, 8.659, 10.085], [-8.676, 8.731, 10.274], [-0.175, 6.688, 11.286], [-4.564, 6.425, 11.546], [-4.208, 10.775, 11.715], [-0.004, 2.948, 12.356], [0.015, 0.341, 12.67], [-6.47, 10.003, 12.872], [1.518, 5.416, 12.846], [-2.215, 6.939, 12.998], [-1.971, 9.575, 13.337], [-2.928, 3.364, 13.486], [-4.003, 5.645, 14.167], [-1.068, 4.833, 14.237], [-3.516, 11.218, 14.334], [2.292, 3.38, 14.355], [-1.162, 1.893, 14.995], [-3.451, 8.283, 15.04], [-0.461, 7.478, 15.076], [-6.914, 9.411, 15.17], [1.011, 5.313, 15.376], [-5.678, 7.281, 15.401], [-4.678, 12.81, 15.738], [-2.321, 6.19, 15.806], [-3.264, 10.212, 16.505], [-0.99, 3.775, 16.477], [-4.42, 4.895, 16.534], [2.172, 2.548, 16.601], [1.429, 6.764, 17.278], [-5.156, 8.918, 17.337], [0.218, 1.346, 17.448], [-1.918, 7.913, 17.491], [-2.466, 5.139, 18.037], [0.739, 4.09, 18.096], [-5.817, 6.277, 18.03], [-4.691, 11.687, 18.086], [-3.823, 7.534, 18.86], [-0.452, 6.391, 18.775], [-7.07, 8.572, 18.773], [2.69, 5.36, 18.855], [-1.738, 8.901, 19.734], [-2.83, 3.384, 19.653], [-5.002, 9.884, 19.661], [0.402, 2.325, 19.715], [-3.057, 11.173, 20.414], [-4.118, 5.748, 20.426], [2.346, 3.592, 20.451], [-0.908, 4.689, 20.457], [-3.583, 8.458, 21.246], [-0.298, 7.402, 21.192], [-6.896, 9.544, 21.122], [-1.473, 1.965, 21.211], [-2.267, 6.164, 21.959], [0.953, 5.061, 21.97], [-5.578, 7.229, 21.904], [-4.479, 12.619, 21.891], [-3.301, 10.269, 22.805], [-4.282, 4.788, 22.809], [2.203, 2.563, 22.733], [-1.096, 3.723, 22.826], [-1.901, 7.907, 23.635], [1.323, 6.821, 23.63], [-5.314, 9.03, 23.551], [0.244, 1.274, 23.483]]}}, {"contact_face": "(001)", "contact_strains_percent": [5.8, -6.3], "area_angstrom2": 95.5, "formula": "Al41Pd52Sb35Si40", "electron_barrier_eV": 0.97, "hole_barrier_eV": 0.6, "interface_energy_J_per_m2": 0.36, "rough_electron_barriers_at_the_semiconductors_upper_and_lower_faces_from_the_field_in_its_middle_eV": [1.16, 0.78], "k_mesh": [4, 2, 1], "largest_force_eV_per_angstrom": 0.088, "relaxation_settled": true, "thickest_mixed_layer_angstrom": 0.8, "contact_atoms": 92, "contact_atoms_over_3.6_angstrom_from_the_semiconductors": 56, "structure_from_the_learned_potential": {"lattice_angstrom": [[4.37, 4.37, 0.0], [-13.11, 8.74, 0.0], [-3.591, 0.76, 36.947]], "species": ["Pd", "Pd", "Pd", "Pd", "Pd", "Si", "Si", "Si", "Si", "Si", "Si", "Si", "Si", "Si", "Si", "Pd", "Pd", "Pd", "Pd", "Pd", "Pd", "Pd", "Pd", "Pd", "Pd", "Al", "Al", "Al", "Al", "Al", "Pd", "Sb", "Sb", "Sb", "Sb", "Sb", "Al", "Al", "Al", "Al", "Al", "Sb", "Sb", "Sb", "Sb", "Sb", "Al", "Al", "Al", "Al", "Al", "Sb", "Sb", "Sb", "Sb", "Sb", "Al", "Al", "Al", "Al", "Al", "Sb", "Sb", "Sb", "Sb", "Sb", "Al", "Al", "Al", "Al", "Al", "Sb", "Sb", "Sb", "Sb", "Sb", "Al", "Al", "Al", "Al", "Al", "Sb", "Sb", "Sb", "Sb", "Sb", "Al", "Al", "Al", "Al", "Al", "Sb", "Sb", "Sb", "Sb", "Sb", "Al", "Al", "Al", "Al", "Al", "Al", "Pd", "Pd", "Pd", "Pd", "Pd", "Pd", "Pd", "Pd", "Pd", "Pd", "Si", "Pd", "Si", "Si", "Si", "Si", "Si", "Si", "Si", "Si", "Si", "Pd", "Pd", "Pd", "Pd", "Pd", "Pd", "Pd", "Pd", "Pd", "Pd", "Si", "Si", "Si", "Si", "Si", "Si", "Si", "Si", "Si", "Si", "Pd", "Pd", "Pd", "Pd", "Pd", "Pd", "Pd", "Pd", "Pd", "Pd", "Si", "Si", "Si", "Si", "Si", "Si", "Si", "Si", "Si", "Si", "Pd", "Pd", "Pd", "Pd", "Pd"], "cartesian_positions_angstrom": [[0.445, 0.699, -15.555], [1.206, 5.99, -15.608], [-5.875, 7.744, -15.544], [-2.41, 6.896, -15.617], [-9.205, 8.604, -15.421], [-4.729, 3.729, -14.887], [-1.199, 2.945, -14.868], [-3.87, 8.959, -14.781], [-10.753, 10.758, -14.776], [-7.237, 9.981, -14.55], [-6.167, 5.926, -13.95], [-2.768, 5.189, -13.967], [0.764, 4.326, -13.855], [-8.647, 12.102, -13.775], [-9.448, 6.916, -13.73], [-0.628, 6.308, -13.377], [-1.384, 1.121, -13.396], [-4.166, 7.133, -13.259], [-7.432, 8.108, -13.116], [-11.089, 9.03, -13.159], [-3.618, 9.803, -12.499], [-1.334, 3.786, -12.563], [2.363, 2.995, -12.551], [-4.588, 4.534, -12.535], [-6.783, 10.734, -12.137], [-9.084, 9.865, -11.899], [-3.108, 2.185, -11.752], [0.33, 1.981, -11.766], [-2.327, 6.689, -11.599], [-5.892, 6.751, -11.459], [-8.705, 12.764, -11.104], [1.856, 4.37, -10.199], [-10.621, 8.266, -10.23], [-6.468, 8.96, -10.112], [-2.247, 4.445, -10.029], [-6.562, 4.518, -10.052], [4.322, 4.357, -8.666], [-8.607, 8.734, -8.481], [-4.402, 4.383, -8.468], [-4.353, 8.829, -8.464], [-0.122, 4.311, -8.398], [-0.003, 2.088, -6.981], [-8.722, 6.597, -6.916], [-8.753, 10.962, -7.017], [-0.002, 6.556, -6.951], [-4.37, 6.597, -6.969], [-6.555, 10.925, -5.408], [-2.185, 6.555, -5.408], [-6.555, 6.555, -5.408], [2.185, 2.185, -5.408], [-2.185, 2.185, -5.408], [-10.925, 8.74, -3.863], [-6.555, 4.37, -3.863], [-6.555, 8.74, -3.863], [2.185, 4.37, -3.863], [-2.185, 4.37, -3.863], [-4.37, 8.74, -2.318], [0.0, 4.37, -2.318], [-4.37, 4.37, -2.318], [-8.74, 8.74, -2.318], [-8.74, 13.11, -2.318], [-8.74, 6.555, -0.772], [0.0, 6.555, -0.772], [-4.37, 6.555, -0.772], [-8.74, 10.925, -0.772], [0.0, 2.185, -0.772], [-2.185, 6.555, 0.772], [2.185, 2.185, 0.772], [-2.185, 2.185, 0.772], [-6.555, 6.555, 0.772], [-6.555, 10.925, 0.772], [-6.555, 4.37, 2.318], [2.185, 4.37, 2.318], [-2.185, 4.37, 2.318], [-6.555, 8.74, 2.318], [-10.925, 8.74, 2.318], [0.0, 4.37, 3.863], [-8.74, 8.74, 3.863], [-8.74, 13.11, 3.863], [-4.37, 4.37, 3.863], [-4.37, 8.74, 3.863], [0.0, 6.555, 5.408], [-8.74, 10.925, 5.408], [0.0, 2.185, 5.408], [-4.37, 6.555, 5.408], [-8.74, 6.555, 5.408], [2.169, 2.139, 6.976], [-6.563, 6.541, 6.912], [-6.566, 10.996, 6.979], [-2.168, 2.1, 6.967], [-2.169, 6.465, 6.941], [-2.261, 8.699, 8.377], [-2.012, 4.294, 8.46], [-6.653, 8.741, 8.438], [-11.044, 8.761, 8.596], [2.303, 4.295, 8.617], [-4.458, 8.793, 9.963], [-8.853, 8.983, 10.11], [0.139, 4.319, 10.222], [-9.134, 12.011, 10.559], [-5.899, 5.353, 10.687], [-2.824, 4.864, 10.894], [-6.899, 7.671, 11.017], [-11.631, 9.035, 11.258], [-1.76, 1.101, 11.387], [-4.178, 6.994, 11.65], [-0.799, 6.326, 11.646], [1.782, 2.99, 12.012], [-7.342, 10.467, 11.936], [-3.606, 9.63, 12.216], [-1.042, 3.641, 12.309], [-9.38, 7.753, 12.313], [-9.633, 10.093, 12.394], [-4.588, 4.431, 12.566], [-3.114, 2.478, 12.825], [-5.749, 8.604, 12.802], [0.116, 1.506, 12.818], [-2.325, 7.677, 12.973], [-11.469, 8.009, 13.504], [-7.646, 7.084, 13.722], [2.534, 4.51, 13.713], [-0.802, 5.428, 13.87], [-4.281, 6.261, 14.034], [-5.526, 10.293, 14.471], [-9.012, 11.139, 14.446], [-6.382, 5.039, 14.67], [-2.706, 4.093, 14.659], [0.595, 3.252, 14.62], [0.179, 0.613, 15.171], [-9.578, 8.561, 15.169], [1.104, 5.87, 15.276], [-2.342, 6.75, 15.368], [-5.939, 7.685, 15.298], [-1.238, 2.75, 16.063], [-10.915, 10.626, 15.931], [-4.702, 3.676, 16.006], [-3.969, 8.968, 15.982], [-7.488, 9.767, 15.873], [0.802, 4.148, 16.945], [-8.884, 11.993, 16.833], [-2.691, 5.015, 16.999], [-6.285, 5.949, 16.975], [-9.826, 6.817, 16.81], [-0.663, 6.276, 17.644], [-1.532, 1.004, 17.632], [-4.255, 7.197, 17.604], [-7.826, 8.075, 17.543], [-11.278, 8.917, 17.591], [-1.085, 3.636, 18.422], [2.378, 2.764, 18.367], [-4.655, 4.558, 18.372], [-8.259, 5.464, 18.333], [-7.337, 10.67, 18.312], [0.359, 1.521, 19.123], [-9.348, 9.411, 19.063], [-3.132, 2.393, 19.069], [-2.314, 7.652, 18.999], [-5.89, 8.537, 18.986], [-0.759, 5.384, 20.042], [2.767, 4.498, 20.021], [-4.349, 6.3, 19.989], [-7.929, 7.197, 19.935], [-11.374, 8.022, 19.97], [0.725, 3.227, 20.771], [-9.011, 11.144, 20.756], [-2.839, 4.127, 20.699], [-6.418, 5.032, 20.629], [-5.578, 10.271, 20.65]]}, "structure_relaxed_in_r2scan": {"lattice_angstrom": [[4.37, 4.37, 0.0], [-13.11, 8.74, 0.0], [-3.559, 0.788, 36.938]], "species": ["Pd", "Pd", "Pd", "Pd", "Pd", "Si", "Si", "Si", "Si", "Si", "Si", "Si", "Si", "Si", "Si", "Pd", "Pd", "Pd", "Pd", "Pd", "Pd", "Pd", "Pd", "Pd", "Pd", "Al", "Al", "Al", "Al", "Al", "Pd", "Sb", "Sb", "Sb", "Sb", "Sb", "Al", "Al", "Al", "Al", "Al", "Sb", "Sb", "Sb", "Sb", "Sb", "Al", "Al", "Al", "Al", "Al", "Sb", "Sb", "Sb", "Sb", "Sb", "Al", "Al", "Al", "Al", "Al", "Sb", "Sb", "Sb", "Sb", "Sb", "Al", "Al", "Al", "Al", "Al", "Sb", "Sb", "Sb", "Sb", "Sb", "Al", "Al", "Al", "Al", "Al", "Sb", "Sb", "Sb", "Sb", "Sb", "Al", "Al", "Al", "Al", "Al", "Sb", "Sb", "Sb", "Sb", "Sb", "Al", "Al", "Al", "Al", "Al", "Al", "Pd", "Pd", "Pd", "Pd", "Pd", "Pd", "Pd", "Pd", "Pd", "Pd", "Si", "Pd", "Si", "Si", "Si", "Si", "Si", "Si", "Si", "Si", "Si", "Pd", "Pd", "Pd", "Pd", "Pd", "Pd", "Pd", "Pd", "Pd", "Pd", "Si", "Si", "Si", "Si", "Si", "Si", "Si", "Si", "Si", "Si", "Pd", "Pd", "Pd", "Pd", "Pd", "Pd", "Pd", "Pd", "Pd", "Pd", "Si", "Si", "Si", "Si", "Si", "Si", "Si", "Si", "Si", "Si", "Pd", "Pd", "Pd", "Pd", "Pd"], "cartesian_positions_angstrom": [[0.415, 0.668, -15.569], [1.184, 5.945, -15.613], [-5.869, 7.703, -15.577], [-2.44, 6.852, -15.622], [-9.242, 8.571, -15.426], [-4.785, 3.707, -14.896], [-1.268, 2.934, -14.87], [-3.883, 8.923, -14.787], [-10.816, 10.752, -14.75], [-7.253, 9.984, -14.569], [-6.198, 5.959, -13.952], [-2.822, 5.178, -13.948], [0.771, 4.307, -13.832], [-8.645, 12.087, -13.755], [-9.451, 6.912, -13.697], [-0.635, 6.283, -13.376], [-1.381, 1.094, -13.417], [-4.167, 7.124, -13.257], [-7.428, 8.101, -13.175], [-11.077, 9.008, -13.167], [-3.606, 9.778, -12.503], [-1.369, 3.778, -12.567], [2.384, 2.979, -12.497], [-4.69, 4.517, -12.559], [-6.796, 10.719, -12.101], [-9.079, 9.848, -11.911], [-3.116, 2.178, -11.778], [0.282, 2.047, -11.835], [-2.322, 6.722, -11.584], [-5.908, 6.755, -11.467], [-8.674, 12.85, -11.112], [1.91, 4.434, -10.178], [-10.612, 8.246, -10.224], [-6.478, 8.924, -10.09], [-2.196, 4.499, -10.033], [-6.542, 4.535, -10.034], [4.332, 4.382, -8.659], [-8.624, 8.734, -8.478], [-4.363, 4.385, -8.49], [-4.353, 8.849, -8.474], [-0.08, 4.312, -8.406], [0.006, 2.1, -6.962], [-8.719, 6.599, -6.9], [-8.756, 10.97, -7.022], [0.0, 6.559, -6.952], [-4.366, 6.601, -6.975], [-6.555, 10.925, -5.408], [-2.185, 6.555, -5.408], [-6.555, 6.555, -5.408], [2.185, 2.185, -5.408], [-2.185, 2.185, -5.408], [-10.925, 8.74, -3.863], [-6.555, 4.37, -3.863], [-6.555, 8.74, -3.863], [2.185, 4.37, -3.863], [-2.185, 4.37, -3.863], [-4.37, 8.74, -2.318], [0.0, 4.37, -2.318], [-4.37, 4.37, -2.318], [-8.74, 8.74, -2.318], [-8.74, 13.11, -2.318], [-8.74, 6.555, -0.772], [0.0, 6.555, -0.772], [-4.37, 6.555, -0.772], [-8.74, 10.925, -0.772], [0.0, 2.185, -0.772], [-2.185, 6.555, 0.772], [2.185, 2.185, 0.772], [-2.185, 2.185, 0.772], [-6.555, 6.555, 0.772], [-6.555, 10.925, 0.772], [-6.555, 4.37, 2.318], [2.185, 4.37, 2.318], [-2.185, 4.37, 2.318], [-6.555, 8.74, 2.318], [-10.925, 8.74, 2.318], [0.0, 4.37, 3.863], [-8.74, 8.74, 3.863], [-8.74, 13.11, 3.863], [-4.37, 4.37, 3.863], [-4.37, 8.74, 3.863], [0.0, 6.555, 5.408], [-8.74, 10.925, 5.408], [0.0, 2.185, 5.408], [-4.37, 6.555, 5.408], [-8.74, 6.555, 5.408], [2.167, 2.168, 6.998], [-6.558, 6.565, 6.912], [-6.57, 10.999, 7.01], [-2.177, 2.103, 6.958], [-2.167, 6.461, 6.931], [-2.15, 8.714, 8.332], [-2.094, 4.288, 8.433], [-6.602, 8.739, 8.483], [-11.041, 8.789, 8.59], [2.269, 4.334, 8.636], [-4.33, 8.719, 9.874], [-8.864, 8.913, 10.122], [0.034, 4.295, 10.17], [-9.161, 12.054, 10.578], [-5.88, 5.389, 10.668], [-2.826, 4.897, 10.889], [-6.939, 7.65, 11.07], [-11.624, 9.007, 11.275], [-1.785, 1.121, 11.359], [-4.165, 6.994, 11.609], [-0.784, 6.337, 11.626], [1.765, 2.99, 11.971], [-7.337, 10.47, 11.908], [-3.626, 9.622, 12.171], [-1.022, 3.663, 12.313], [-9.377, 7.793, 12.381], [-9.623, 10.139, 12.362], [-4.605, 4.444, 12.554], [-3.115, 2.532, 12.792], [-5.722, 8.586, 12.802], [0.09, 1.509, 12.783], [-2.329, 7.678, 12.956], [-11.499, 7.977, 13.504], [-7.636, 7.025, 13.711], [2.517, 4.484, 13.688], [-0.813, 5.456, 13.86], [-4.294, 6.298, 13.998], [-5.505, 10.259, 14.48], [-9.032, 11.12, 14.472], [-6.371, 5.02, 14.68], [-2.723, 4.099, 14.675], [0.604, 3.244, 14.622], [0.148, 0.603, 15.154], [-9.646, 8.544, 15.194], [1.087, 5.867, 15.278], [-2.363, 6.744, 15.38], [-5.951, 7.67, 15.303], [-1.24, 2.748, 16.053], [-10.928, 10.602, 15.91], [-4.708, 3.664, 16.004], [-3.961, 8.937, 15.977], [-7.51, 9.722, 15.836], [0.81, 4.149, 16.943], [-8.891, 11.984, 16.839], [-2.684, 5.013, 17.015], [-6.28, 5.944, 16.979], [-9.818, 6.815, 16.819], [-0.648, 6.266, 17.632], [-1.501, 0.996, 17.621], [-4.239, 7.18, 17.599], [-7.811, 8.058, 17.53], [-11.308, 8.928, 17.583], [-1.08, 3.633, 18.439], [2.376, 2.768, 18.385], [-4.647, 4.545, 18.378], [-8.244, 5.444, 18.33], [-7.33, 10.667, 18.298], [0.353, 1.534, 19.121], [-9.352, 9.417, 19.019], [-3.116, 2.395, 19.05], [-2.309, 7.638, 18.984], [-5.876, 8.529, 18.962], [-0.758, 5.385, 20.041], [2.768, 4.474, 20.041], [-4.352, 6.278, 19.998], [-7.922, 7.176, 19.916], [-11.366, 8.017, 19.968], [0.679, 3.237, 20.784], [-8.988, 11.126, 20.742], [-2.862, 4.122, 20.72], [-6.446, 5.023, 20.613], [-5.595, 10.261, 20.622]]}}], "notes_on_the_results": {"notes": ["the chemical potentials given are in the middle of the range that the two crystals allow; the search could add or remove atoms at those, as if from a reservoir, and the interface energy includes what that gained; had the two crystals been their only source, with pure elements left over, the same cells would give about 1.0 J/m², or less if those elements reacted in turn", "in 1 of its 3 cells the two crystals have mixed, so the interface isn't abrupt: the barrier there is that of the mixed layer found, and not of the contact's own crystal and face, and the interface energy includes the heat of that reaction, as far as this thin cell and short search let it go"]}, "run_times": ["structure search with the learned potential PET-MAD, 3 runs (71 to 168 atoms): 372 to 940 s each on 16 vCPUs (AMD EPYC).", "r²SCAN relaxation in our DFT code, 3 runs (71 to 168 atoms): 37 to 303 s each on 16 vCPUs (AMD EPYC, Intel Xeon).", "r²SCAN single point in our DFT code (71 atoms): 147 s on 16 vCPUs (AMD EPYC).", "r²SCAN single point in our DFT code, 2 runs (144 to 168 atoms): 154 to 157 s each on 16 vCPUs (AMD EPYC)."]}